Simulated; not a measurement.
{"formula": "LaCrSe3", "space_group": "Pnma", "property": "dielectric response", "method": {"name": "r²SCAN finite displacements for the vibrations and the Born charges, by forces and Berry phases, and PBEsol+U (U = 2.8 eV on Cr) perturbation theory for the electronic permittivity, at 0 K, in its magnetic order and averaged over that order's domains", "program": "dft", "known_error": "In our tests on magnetic insulators, nearly all with a U, PBEsol's electronic permittivity on its own structures was typically 17% above the measured one (17 crystals, whose mean errors ran from 5 to 40%), and in CrN, where it stood in as it does here, both permittivities were about 35% above those of one measured film."}, "notes": ["The remaining notes are on the crystal's structure and ground state.", "r²SCAN can choose the wrong magnetic order, or give one to a crystal that really has none."], "caution": "Some of these results are doubtful; see the notes after them.", "values": {"static_permittivity": null, "electronic_permittivity": null, "ionic_permittivity": null, "refractive_index": null, "principal_refractive_indices": null, "birefringence": null, "reflectance_below_the_gap": null, "electronic_polarisability_Å3_per_formula_unit": null, "static_permittivity_tensor": null, "electronic_permittivity_tensor": null, "born_charges_e": null, "infrared_active_frequencies_cm-1": null, "permittivity_that_each_adds": null, "other_optical_frequencies_cm-1": null, "highest_polar_longitudinal_frequency_cm-1": null}, "structure": {"cell": {"a": 8.256, "b": 3.997, "c": 13.824}, "sites": [["La", "4c", 0.091, 0.25, 0.1717], ["Cr", "4c", 0.3394, 0.25, 0.9482], ["Se", "4c", 0.1931, 0.25, 0.788], ["Se", "4c", 0.3396, 0.25, 0.5054], ["Se", "4c", 0.487, 0.25, 0.1066]], "relaxed_in": "r²SCAN", "starting_structure": "a calculated one from the Materials Project"}, "ground_state": {"method": "r²SCAN", "program": "dft", "energy_above_hull_meV_per_atom": 0, "magnetic_order": "antiferromagnetic"}, "notes_on_the_results": {"notes": ["Those differ slightly, which adds to the error of any difference between the runs, and can by itself fail a check.", "Perturbation theory here doesn't take r²SCAN with spin, so the electronic permittivity is PBEsol+U's, on the same structure. HSE06 gave no electronic permittivity. The response to a field didn't converge with the k-points of our usual mesh, and no finer one was run. So PBEsol stood in for HSE06, with a U of 2.8 eV on Cr. In our tests PBEsol+U's value was 8 to 34% above HSE06's in seven magnets, and 81% in one with a narrow gap, so it doesn't compare well with another crystal's in HSE06.", "The numbers that follow are only as calculated, and are too unsure to count as results. In PBEsol+U the least direct gap is only 0.19 eV, under our limit of 0.3 eV, below which the response to a field may not be converged.", "Electronic permittivity ε∞, with the ions held: 15.62 along a, 18.26 along b and 14.98 along c, with a mean of 16.29. Well below the gap and above the vibrations, the mean gives a refractive index of 4.036, and the birefringence is 0.403.", "Born charges in e, as means over directions: La +4.55 (principal values +3.84, +4.62 and +5.18), Cr +2.45 (principal values +1.32, +2.41 and +3.62), Se1 −2.51 (principal values −2.90, −2.39 and −2.23), Se2 −2.45 (principal values −3.46, −2.52 and −1.36), Se3 −2.04 (principal values −2.62, −1.78 and −1.73).", "Static permittivity, with the ions free and the cell held: 26.6 along a, 26.9 along b and 26.1 along c, with a mean of 26.5. Of the 10.2 that the ions add to the mean permittivity, 1.81 comes from the vibration at 94 cm⁻¹ (kinetic energy 62% Se and 32% La), 1.67 from that at 77 cm⁻¹ (55% La and 36% Se) and 1.34 from that at 133 cm⁻¹ (71% Se and 28% La). The polar vibrations' mean frequency, weighted by what each adds and taken over inverse squares, is 112 cm⁻¹.", "Optical vibrations at Γ, without the longitudinal shift, run from 52 to 281 cm⁻¹, and number 57. The lowest optical vibration's kinetic energy is 76% La and 24% Se, and the highest one's 73% Cr and 26% Se. With the field that a long polar wave brings, the highest frequency in any direction is 283 cm⁻¹.", "A comparison in PBEsol, with a U of 2.8 eV on Cr, on the crystal relaxed again, gave no result. In PBEsol+U the least direct gap is only 0.20 eV, under our limit of 0.3 eV, below which the response to a field may not be converged. That relaxation, and any run in PBEsol with phonons or Berry phases, count in this record's times, but not in its values.", "The remaining notes are on the crystal's structure and ground state.", "Without a U, the gap in r²SCAN of a compound with moments on an open d shell can be several times too narrow."]}, "run_times": {"this_property": ["r²SCAN finite-difference Γ-point phonons with their ground state (40 atoms, 48 k-points, spin-polarised): 5.0 h on 16 vCPUs (AMD EPYC).", "r²SCAN single point with Berry-phase polarisation, 41 runs (40 atoms, 90 k-points, spin-polarised): 14 to 47 min each on 32 vCPUs (AMD EPYC), summing to 19 h.", "HSE06 single point (40 atoms, 18 k-points, spin-polarised): 5.0 min on 16 vCPUs (AMD EPYC).", "HSE06 DFPT permittivity and Born charges with their ground state (40 atoms, 18 k-points, spin-polarised): 5.7 h on 32 vCPUs (AMD EPYC).", "PBEsol+U single point, 2 runs (40 atoms, spin-polarised): 18 s (18 k-points) and 81 s (96 k-points) on 16 vCPUs (AMD EPYC).", "PBEsol+U single point, 5 runs (40 atoms, 18 k-points, spin-polarised): 50 s to 3.6 min each on 4 vCPUs, summing to 9.0 min.", "PBEsol+U single point (40 atoms, 48 k-points, spin-polarised): 4 s on one H100 GPU.", "PBEsol+U search for the lowest filling of the orbitals (40 atoms, 4 k-points, spin-polarised, light settings): 81 s on 4 vCPUs (Intel Xeon Platinum 8259CL).", "PBEsol+U single point (40 atoms, 48 k-points, spin-polarised): 32 s on 16 vCPUs (AMD EPYC).", "PBEsol+U single point with band energies, 3 runs (40 atoms, 48 k-points, spin-polarised): from 56 s (bands at 24 k-points) to 2.2 min (bands at 61 k-points) on 16 vCPUs (AMD EPYC), summing to 5.4 min.", "PBEsol+U DFPT permittivity and Born charges with their ground state (40 atoms, 48 k-points, spin-polarised): 2.7 h on 32 vCPUs (Intel Xeon).", "PBEsol+U DFPT permittivity and Born charges with their ground state (40 atoms, 192 k-points, further k-points of its own for the field's response, spin-polarised): 25 min on 32 vCPUs (Intel Xeon).", "PBEsol+U relaxation (40 atoms, 24 k-points, spin-polarised, 6 steps): 1.9 min on 16 vCPUs (Intel Xeon).", "PBEsol+U single point with band energies (40 atoms, 48 k-points, bands at 61 k-points, spin-polarised): 1.8 min on 16 vCPUs (AMD EPYC).", "PBEsol+U single point with band energies (40 atoms, 48 k-points, bands at 5 k-points, spin-polarised): 4 s on one H100 GPU.", "Together these used 990 vCPU-hours and 8 s of an H100."]}}